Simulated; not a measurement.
{"formula": "C20H20AsF6O4S12", "space_group": "P-1", "property": "Bader charges", "method": {"name": "r²SCAN+rVV10, with Bader's analysis of the density", "program": "our DFT code", "known_error": "In our tests on over 100 crystals, our DFT code's and VASP's mean charges of an element differed by 0.01 e in the median, and by about 0.3 e at most, in perchlorates, where our DFT code's match a calculation with all the electrons."}, "notes": ["Sites are numbered by element in the order of the structure's list, and are given only where an element's atoms differ by 0.05 e or more.", "A Bader charge is not an oxidation state: in a salt it's usually smaller, and in an alloy it also counts how the atoms share the space.", "Our own script averages the atoms' charges, and gives any maximum of the density on a bond between two like atoms of a non-metal or metalloid to those atoms.", "Electrons between the atoms, as in an electride, count as an atom's unless the density has a maximum there."], "caution": "The crystal's structure or ground state is in some doubt; see the notes after the results.", "values": {"mean_charges_e": {"C": 0.05, "H": 0.08, "As": 3.26, "O": -1.1, "S": 0.23, "F": -0.7}, "charges_of_unlike_sites_e": {"C1": 0.45, "C2": 0.46, "C3": -0.08, "C4": -0.32, "C5": -0.09, "C6": 0.51, "C7": -0.29, "C8": 0.45, "C9": -0.32, "C10": -0.31, "H1": 0.05, "H2": 0.08, "H3": 0.12, "H4": 0.09, "H5": 0.11, "H6": 0.03, "H7": 0.1, "H8": 0.07, "H9": 0.09, "H10": 0.08, "S1": 0.18, "S2": 0.21, "S3": 0.16, "S4": 0.31, "S5": 0.18, "S6": 0.33}, "mean_basin_volumes_Å3": {"C": 8.7, "H": 5.9, "As": 5.0, "O": 12.8, "S": 23.3, "F": 16.0}}, "structure": {"cell": {"a": 5.507, "b": 9.371, "c": 15.672, "alpha": 102.8, "beta": 98.07, "gamma": 107.39}, "sites": [["C", "2i", 0.2796, 0.5978, 0.0942], ["C", "2i", 0.3321, 0.4332, 0.1801], ["C", "2i", 0.3911, 0.9365, 0.2643], ["C", "2i", 0.3584, 0.3606, 0.6387], ["C", "2i", 0.4204, 0.9193, 0.7492], ["C", "2i", 0.3772, 0.5196, 0.8199], ["C", "2i", 0.4111, 0.5323, 0.3604], ["C", "2i", 0.4319, 0.3406, 0.9004], ["C", "2i", 0.4852, 0.2537, 0.492], ["C", "2i", 0.4855, 0.1665, 0.4096], ["H", "2i", 0.1856, 0.4958, 0.0361], ["H", "2i", 0.1886, 0.6847, 0.089], ["H", "2i", 0.2325, 0.3309, 0.122], ["H", "2i", 0.2403, 0.8718, 0.2033], ["H", "2i", 0.2749, 0.9463, 0.7843], ["H", "2i", 0.334, 0.2372, 0.8431], ["H", "2i", 0.3139, 0.6206, 0.8274], ["H", "2i", 0.4886, 0.8602, 0.2852], ["H", "2i", 0.3905, 0.3119, 0.9616], ["H", "2i", 0.5241, 0.861, 0.7859], ["As", "1a", 0, 0, 0], ["O", "2i", 0.2348, 0.554, 0.1745], ["O", "2i", 0.3222, 0.4593, 0.8915], ["S", "2i", 0.1596, 0.375, 0.7142], ["S", "2i", 0.2493, 0.3624, 0.2739], ["S", "2i", 0.2248, 0.9981, 0.3502], ["S", "2i", 0.2437, 0.191, 0.5496], ["S", "2i", 0.2482, 0.7879, 0.6391], ["S", "2i", 0.2618, 0.5744, 0.4491], ["F", "2i", 0.0694, 0.832, 0.0052], ["F", "2i", 0.0238, 0.9659, 0.8878], ["F", "2i", 0.3304, 0.1095, 0.0348]], "relaxed_in": "r²SCAN+rVV10", "starting_structure": "a measured one from the Crystallography Open Database"}, "ground_state": {"method": "r²SCAN+rVV10", "program": "our DFT code", "energy_above_hull_meV_per_atom": 246, "magnetic_order": "none"}, "notes_on_the_results": {"notes": ["The remaining notes are on the crystal's structure and ground state.", "Its volume ends 7% smaller than in the measured structure from which it began. The calculation leaves out thermal and zero-point expansion.", "The ground state's Fermi level lies about 0.4 eV above a gap of about 0.9 eV, with 3 electrons between them for every 63 atoms, and about 0.2 eV below a gap of about 1.8 eV, with 1 hole between them for every 63 atoms. A functional without exact exchange, or a high symmetry, can spread out a carrier that the real crystal traps."]}, "run_times": {"this_property": ["Our DFT code, r²SCAN+rVV10 single point with Bader charges (63 atoms, 140 k-points): 2.7 min on 16 vCPUs (Intel Xeon)."]}}